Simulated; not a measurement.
{"formula": "Ag3V4O12", "space_group": "P1", "property": "magnetic ground state among collinear orders", "method": {"name": "r²SCAN", "program": "dft", "known_error": "On insulators without a U in our tests, it told rightly whether a magnet has a net moment or is an antiferromagnet in 124 of 135, missed measured ordered moments by 0.4 μB on average, and gave an order to 9 of 22 that really have none. Its competing phases and elements may have used any of our builds. Put on one zero, their energies agreed within 0.13 meV per atom in nine of ten, but about one magnetic run in fifty ended in another state."}, "notes": ["The moments are spins alone, and a site's is that within a sphere whose radius is about 0.4 of its atom's shortest bond.", "A label such as Ag4 counts that element's sites, in the structure's order."], "caution": "Some of these results are doubtful; see the notes after them.", "structure": {"cell": {"a": 7.08, "b": 8.68, "c": 8.803, "alpha": 75.32, "beta": 81.4, "gamma": 68.64}, "sites": [["Ag", "1a", 0, 0, 0], ["Ag", "1a", -0.0078, 0.1626, 0.577], ["Ag", "1a", 0.3493, 0.2534, 0.1805], ["Ag", "1a", 0.4299, 0.6233, 0.0862], ["Ag", "1a", 0.5087, 0.9981, 0.9796], ["Ag", "1a", 0.923, 0.6231, 0.0894], ["V", "1a", 0.109, 0.5496, 0.4524], ["V", "1a", 0.126, 0.3588, 0.8313], ["V", "1a", 0.2312, 0.8904, 0.3429], ["V", "1a", 0.2482, 0.6936, 0.7204], ["V", "1a", 0.6096, 0.5536, 0.448], ["V", "1a", 0.6242, 0.3591, 0.829], ["V", "1a", 0.7264, 0.8952, 0.3476], ["V", "1a", 0.7481, 0.6953, 0.719], ["O", "1a", 0.0328, 0.6251, 0.6992], ["O", "1a", 0.0863, 0.3896, 0.019], ["O", "1a", 0.157, 0.0966, 0.3213], ["O", "1a", 0.1801, 0.8869, 0.6063], ["O", "1a", 0.2015, 0.7246, 0.9041], ["O", "1a", 0.1545, 0.5222, 0.2663], ["O", "1a", 0.1658, 0.3569, 0.5638], ["O", "1a", 0.2073, 0.1484, 0.8602], ["O", "1a", 0.2801, 0.867, 0.1475], ["O", "1a", 0.3248, 0.6182, 0.473], ["O", "1a", 0.3602, 0.4138, 0.7783], ["O", "1a", 0.501, 0.8234, 0.3858], ["O", "1a", 0.5306, 0.6264, 0.7022], ["O", "1a", 0.5628, 0.3861, 0.017], ["O", "1a", 0.6224, 0.099, 0.3152], ["O", "1a", 0.6867, 0.8821, 0.5992], ["O", "1a", 0.7018, 0.7327, 0.9021], ["O", "1a", 0.6548, 0.524, 0.2658], ["O", "1a", 0.6846, 0.3611, 0.566], ["O", "1a", 0.7265, 0.1485, 0.8553], ["O", "1a", 0.7798, 0.8649, 0.151], ["O", "1a", 0.8281, 0.6184, 0.4718], ["O", "1a", 0.8564, 0.4209, 0.79], ["O", "1a", 0.9979, 0.8361, 0.3825]], "relaxed_in": "r²SCAN", "starting_structure": "a calculated one from the Materials Project"}, "values": {"magnetic_order": "ferrimagnetic", "kind_of_order_is_decided_in_this_method": true, "net_moment_μB_per_formula_unit": 0.0, "site_moments_μB": {"Ag4": 0.34, "Ag6": -0.36, "O2": -0.08, "O3": 0.04, "O5": 0.04, "O6": -0.05, "O9": 0.1, "O14": 0.09, "O15": -0.04, "O17": -0.04, "O18": 0.04, "O20": 0.04, "O21": -0.12}, "list_of_orders": [{"order": "spins opposed in none of the Ag4–Ag6 pairs at 3.49 Å, all at 3.59 Å, none at 8.09 Å and none of the Ag4–Ag4 pairs at 8.80 Å", "energy_meV_per_magnetic_atom": -1.8}, {"order": "the ground state's order (spins opposed in all of the Ag4–Ag6 pairs at 3.49 Å, all at 3.59 Å, all at 8.09 Å and none of the Ag4–Ag4 pairs at 8.80 Å)", "energy_meV_per_magnetic_atom": -1.5}, {"order": "spins opposed in none of the Ag4–Ag6 pairs at 3.49 Å, all at 3.59 Å, none at 8.09 Å and all of the Ag4–Ag4 pairs at 8.80 Å", "energy_meV_per_magnetic_atom": -1.3}, {"order": "parallel spins", "energy_meV_per_magnetic_atom": 0}]}, "ground_state": {"method": "r²SCAN", "program": "dft", "energy_above_hull_meV_per_atom": 31}, "notes_on_the_results": {"notes": ["By their coarse meshes of k-points, the list's energies can be several meV off.", "Its opposed Ag moments are equal, as in an antiferromagnet, and it counts as ferrimagnetic only because no symmetry relates their sites. Spins are opposed in all of the Ag4–Ag6 pairs at 3.49 Å and in all at 3.59 Å.", "No state is clearly lower than this one, of those found from 16 collinear starts. The list's distances and energies, per magnetic atom, are from rougher runs with fewer k-points, on the structure relaxed from parallel spins. With the full k-points, and relaxed only where that promised a gain, this state lies 1.2 meV per magnetic atom below parallel spins. Relaxing this order promised next to no gain, so its structure is the one to which the parallel start relaxed. The list leaves out further states, from −0.9 up. The atoms that count as magnetic here are 1/3 of the Ag.", "Without a U, the gap in r²SCAN of a compound with moments on an open d shell can be several times too narrow."]}}